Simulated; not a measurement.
{"material": "amorphous SiO₂/largely crystalline HfO₂ with an oxide layer of 75% Sc and 25% Al", "family": "dipole layers between amorphous silica and largely crystalline hafnia", "design": {"dopant": "Sc", "codopant": "Al", "share": 25}, "added_cations_1e14_per_cm2": {"Al": 1.81, "Sc": 5.44}, "method": "Learned potentials made this structure. NEP89 quenched the two films, and PET-MAD relaxed them, and then, with every mass set to 25 u, melted the middle of the stack at 5000 K, held it at 3200 K for 4.5 ps, cooled it to 1400 K in 9 ps and then to 100 K, and relaxed it. r²SCAN at 500 eV (PAW, Γ point, dipole correction) then relaxed it for up to 12 steps, towards 0.12 eV/Å. Atoms tagged 0 stayed where the potentials put them, and those tagged 2 moved as one body. The undoped stacks' and crystalline oxides' values were calculated beforehand in the DFT code, with the same PAW files. A threshold shift is the vacuum step of a blank, which is the same stack with a layer of HfO₂, less this stack's.", "check_against_measurements": "This method missed its check: for six elements, differences between mean shifts were 0.32 V off, where 0.25 was allowed and predicting no change gives 0.44. That supports a large change's direction, and not its size. The other quantities are unchecked. Measured with Al alone, in other stacks: +40 mV for each 10¹⁴/cm² (Suarez-Segovia et al., IEEE Electron Device Letters), and +0.12 V for 0.56 nm of its oxide (Zheng et al., IEEE Transactions on Electron Devices, 2022). Measured with Sc alone, in other stacks: −0.05 V for a whole film of its oxide, with fixed charge taken out (Adachi et al., ECS Transactions 11(4), 157, 2007).", "limits": "There is no silicon channel, gate metal or fixed charge, and the layer was put at the interface by hand. The potentials have no explicit long-range electrostatics. PET-MAD's energies favour large dipoles more than r²SCAN's do, so it probably exaggerates differences between layers. The slab's free faces can set its gap. The melt's height is fixed by an assumed volume for each oxide, which the added thickness mostly repeats.", "note": "This is one small glass. Its step scatters from glass to glass by 0.6 to 1.2 V, depending on the layer, so only the mean of many is a prediction. A state's shares are as the DFT code divides it among the atoms, and another division would give other shares.", "zero_of_the_shifts": "The blank only adds HfO₂ to HfO₂, which should shift nothing, yet its vacuum step lies 0.26 ± 0.05 V from that of the stack with no layer, for an unknown cause. So the zero of these shifts is unsure by about that much, and those from the blank were mostly more negative than the measured ones. This layer's mean shift is negative from the blank and positive from the stack with no layer, so the calculation doesn't show which way it moves a threshold.", "threshold_shift_of_all_cells_V": {"mean": -0.063, "standard_error": 0.067, "cells": 127, "mean_from_the_stack_with_no_layer": 0.198}, "r2SCAN": {"vacuum_step_hafnia_less_silica_eV": -1.31, "slab_gap_eV": 3.618, "highest_filled_state_shares": {"Si": 0.02, "O": 0.92, "Hf": 0.02, "Sc": 0.04, "Al": 0.0}, "lowest_empty_state_shares": {"Si": 0.01, "O": 0.24, "Hf": 0.05, "Sc": 0.71, "Al": 0.0}, "threshold_shift_V": -0.316, "largest_force_left_eV_per_angstrom": 0.115, "dopants": {"Al": {"effective_coordination_number": 3.96, "oxygen_bond_angstrom": 1.75, "share_of_its_oxygens_on_Si": 0.62, "share_of_its_oxygens_on_Hf": 0.25}, "Sc": {"effective_coordination_number": 4.77, "oxygen_bond_angstrom": 2.092, "share_of_its_oxygens_on_Si": 0.39, "share_of_its_oxygens_on_Hf": 0.61}}, "Si_O_Si_bridges": 41, "oxygens_on_one_Si": 14, "O_O_bonds": 0}, "structure_from_the_learned_potentials": {"cell_angstrom": [10.5, 10.5, 29.0], "elements": "Si Si O O Si O O Si O Si Si Si O O O O Si Si O O O O Si O O O O O Si O Si O O O O O Si O Si O Si O O O O O O O O O Si O Si Si Si Si O Si O O O O O Si Si O O O O O O Si O O O O O O Hf O O O O O Hf O O Hf O Hf O O Hf O O O Hf Hf O Hf Hf O O Hf O O O O Hf Hf O Hf Hf Hf O O O O Hf O O O O O O O Hf O Hf Hf O O Hf O O O O Hf Hf Hf O Hf O O O Sc O O Sc Sc Sc Sc Sc O Al O O Al O O O O O O", "tags": "10011110111001011101001010100101101010011100011111101000111000010011101011221221211222222111112112122221121222212121111222111111212221212121112211111111111111111111", "positions_angstrom": [[4.77, 8.223, 13.673], [10.06, 7.42, 6.509], [2.42, 7.739, 7.648], [3.446, 8.012, 10.031], [6.009, 4.968, 15.106], [0.635, 3.437, 9.661], [2.904, 4.652, 13.649], [6.4, 3.985, 7.056], [3.208, 1.431, 13.059], [3.342, 1.638, 11.458], [8.602, 0.905, 11.93], [7.18, 6.887, 6.203], [9.618, 8.591, 7.561], [4.711, 1.092, 10.752], [2.889, 2.609, 8.572], [0.472, 9.426, 9.835], [10.279, 3.499, 11.025], [6.502, 4.485, 9.665], [6.654, 5.325, 6.113], [9.305, 4.759, 10.829], [2.307, 5.9, 5.852], [6.117, 7.909, 5.473], [1.619, 5.132, 12.769], [0.992, 3.598, 7.046], [6.566, 3.046, 10.419], [8.722, 7.001, 5.644], [9.357, 7.425, 10.649], [6.251, 1.048, 8.62], [8.091, 9.01, 7.926], [0.696, 3.874, 12.328], [3.432, 8.661, 8.498], [2.372, 5.823, 11.441], [3.415, 3.237, 11.327], [0.709, 1.144, 8.493], [3.996, 8.055, 15.148], [4.889, 4.062, 7.625], [8.5, 6.12, 11.157], [2.571, 5.163, 8.326], [4.986, 8.916, 6.098], [4.803, 4.718, 9.839], [1.516, 0.095, 9.438], [9.347, 9.928, 11.81], [0.806, 8.001, 5.605], [0.138, 6.085, 7.27], [6.625, 2.439, 6.475], [1.731, 9.958, 14.162], [7.256, 0.702, 11.069], [8.179, 6.314, 12.676], [9.547, 2.079, 11.282], [7.066, 5.802, 10.397], [2.903, 7.421, 11.473], [2.778, 10.134, 8.491], [9.511, 9.028, 10.439], [1.266, 2.675, 8.381], [3.678, 4.028, 8.692], [6.469, 0.862, 6.995], [4.571, 5.549, 15.369], [3.193, 0.086, 13.97], [4.222, 7.095, 12.523], [7.447, 4.266, 8.255], [7.717, 10.283, 6.939], [4.834, 8.659, 7.704], [3.55, 8.438, 5.411], [6.173, 1.461, 10.19], [1.484, 5.181, 7.101], [7.299, 7.582, 7.689], [2.091, 0.872, 10.743], [8.247, 9.427, 9.47], [6.001, 3.99, 13.737], [5.354, 0.035, 6.07], [4.178, 9.6, 13.074], [2.321, 7.546, 6.033], [1.244, 7.465, 15.968], [7.626, 2.562, 18.143], [3.691, 4.324, 23.538], [6.137, 7.818, 23.586], [5.077, 0.941, 19.102], [6.456, 6.066, 21.774], [7.573, 0.818, 22.054], [0.893, 6.142, 13.822], [3.736, 6.063, 21.577], [8.179, 1.322, 13.407], [5.125, 7.896, 19.725], [8.99, 9.566, 21.577], [7.574, 4.317, 22.06], [8.944, 7.818, 23.534], [3.69, 0.819, 23.529], [2.325, 7.815, 22.055], [6.132, 0.813, 23.578], [1.323, 4.358, 18.244], [2.553, 2.614, 17.997], [6.907, 1.061, 16.056], [9.295, 9.561, 19.471], [7.995, 6.082, 17.925], [8.938, 0.82, 23.53], [0.248, 9.529, 17.952], [7.345, 2.464, 14.802], [10.238, 6.066, 23.163], [2.612, 7.843, 19.794], [2.325, 4.317, 22.06], [4.99, 9.564, 23.157], [6.455, 2.568, 21.771], [1.21, 9.566, 21.776], [6.72, 4.487, 18.162], [8.999, 3.384, 15.207], [6.135, 4.313, 23.589], [10.372, 4.338, 19.69], [8.984, 2.571, 21.577], [4.987, 6.064, 23.165], [2.322, 0.818, 22.058], [3.735, 2.574, 21.579], [1.309, 7.827, 18.119], [7.576, 7.816, 22.059], [3.828, 2.513, 19.506], [1.206, 6.065, 21.768], [7.849, 0.745, 19.903], [7.841, 4.388, 19.938], [10.493, 2.743, 17.769], [9.156, 2.589, 19.459], [8.942, 4.324, 23.535], [3.738, 9.564, 21.573], [1.205, 2.566, 21.768], [2.616, 0.707, 19.871], [7.889, 7.787, 19.958], [1.22, 4.55, 16.08], [2.705, 6.043, 17.825], [1.248, 0.85, 17.995], [10.34, 0.908, 19.528], [10.237, 9.565, 23.164], [4.036, 6.091, 19.395], [0.887, 7.814, 23.585], [0.881, 0.818, 23.587], [4.987, 2.566, 23.164], [5.478, 6.134, 17.988], [0.885, 4.314, 23.585], [2.614, 4.386, 19.915], [3.694, 7.817, 23.528], [4.01, 9.551, 19.406], [10.236, 2.567, 23.162], [9.254, 6.107, 19.5], [0.978, 1.047, 16.1], [6.792, 0.619, 17.965], [6.461, 9.565, 21.766], [8.984, 6.068, 21.577], [2.809, 9.449, 17.686], [6.652, 7.776, 18.329], [0.082, 6.106, 17.824], [3.92, 0.326, 15.397], [2.716, 5.95, 15.5], [4.385, 4.593, 12.316], [10.154, 6.17, 15.739], [0.276, 2.763, 15.703], [0.735, 8.351, 13.931], [1.724, 8.21, 12.166], [7.762, 7.241, 14.064], [6.352, 8.215, 13.785], [5.087, 4.075, 19.315], [4.053, 9.4, 16.355], [7.942, 9.469, 17.976], [6.36, 3.827, 16.238], [7.222, 6.018, 15.189], [10.423, 7.79, 19.687], [5.365, 9.39, 17.576], [9.336, 7.726, 14.726]]}, "structure_after_r2SCAN": {"cell_angstrom": [10.5, 10.5, 29.0], "elements": "Si Si O O Si O O Si O Si Si Si O O O O Si Si O O O O Si O O O O O Si O Si O O O O O Si O Si O Si O O O O O O O O O Si O Si Si Si Si O Si O O O O O Si Si O O O O O O Si O O O O O O Hf O O O O O Hf O O Hf O Hf O O Hf O O O Hf Hf O Hf Hf O O Hf O O O O Hf Hf O Hf Hf Hf O O O O Hf O O O O O O O Hf O Hf Hf O O Hf O O O O Hf Hf Hf O Hf O O O Sc O O Sc Sc Sc Sc Sc O Al O O Al O O O O O O", "tags": "10011110111001011101001010100101101010011100011111101000111000010011101011221221211222222111112112122221121222212121111222111111212221212121112211111111111111111111", "positions_angstrom": [[4.797, 8.089, 13.502], [10.06, 7.42, 6.509], [2.42, 7.739, 7.648], [3.447, 7.963, 9.993], [6.202, 4.841, 14.78], [0.63, 3.471, 9.62], [2.7, 4.653, 13.582], [6.4, 3.985, 7.056], [3.194, 1.335, 13.024], [3.346, 1.641, 11.445], [8.666, 0.807, 11.831], [7.18, 6.887, 6.203], [9.618, 8.591, 7.561], [4.7, 1.085, 10.725], [2.889, 2.609, 8.572], [0.507, 9.399, 9.792], [10.221, 3.406, 10.936], [6.485, 4.456, 9.667], [6.654, 5.325, 6.113], [9.24, 4.668, 10.806], [2.307, 5.9, 5.852], [6.117, 7.909, 5.473], [1.451, 5.064, 12.63], [0.992, 3.598, 7.046], [6.594, 3.012, 10.393], [8.722, 7.001, 5.644], [9.403, 7.336, 10.419], [6.251, 1.048, 8.62], [8.091, 9.01, 7.926], [0.634, 3.699, 12.26], [3.432, 8.661, 8.498], [2.229, 5.755, 11.327], [3.449, 3.236, 11.408], [0.709, 1.144, 8.493], [4.106, 7.885, 15.016], [4.889, 4.062, 7.625], [8.523, 6.097, 11.043], [2.571, 5.163, 8.326], [4.986, 8.916, 6.098], [4.794, 4.68, 9.838], [1.521, 0.1, 9.428], [9.364, 9.81, 11.749], [0.806, 8.001, 5.605], [0.138, 6.085, 7.27], [6.625, 2.439, 6.475], [1.814, 9.776, 14.113], [7.215, 0.666, 11.144], [8.309, 6.437, 12.547], [9.532, 1.951, 11.042], [7.049, 5.788, 10.375], [2.839, 7.318, 11.371], [2.778, 10.134, 8.491], [9.55, 8.951, 10.355], [1.266, 2.675, 8.381], [3.678, 4.028, 8.692], [6.469, 0.862, 6.995], [4.744, 5.418, 14.557], [3.236, -0.047, 13.858], [4.179, 6.966, 12.388], [7.447, 4.266, 8.255], [7.717, 10.283, 6.939], [4.834, 8.659, 7.704], [3.55, 8.438, 5.411], [6.178, 1.44, 10.198], [1.484, 5.181, 7.101], [7.299, 7.582, 7.689], [2.083, 0.892, 10.725], [8.26, 9.437, 9.461], [6.338, 3.797, 13.484], [5.354, 0.035, 6.07], [4.19, 9.468, 12.926], [2.321, 7.546, 6.033], [1.393, 7.282, 15.692], [7.825, 2.472, 17.83], [3.917, 4.213, 23.237], [6.362, 7.708, 23.285], [5.281, 0.838, 18.826], [6.682, 5.956, 21.473], [7.798, 0.708, 21.753], [0.562, 6.027, 13.57], [3.961, 5.952, 21.277], [8.523, 1.28, 13.344], [5.339, 7.779, 19.438], [9.215, 9.455, 21.276], [7.799, 4.207, 21.759], [9.169, 7.708, 23.234], [3.916, 0.708, 23.228], [2.55, 7.705, 21.755], [6.357, 0.703, 23.278], [1.505, 4.233, 17.984], [2.765, 2.514, 17.707], [7.029, 0.972, 15.796], [9.503, 9.463, 19.162], [8.233, 5.95, 17.591], [9.163, 0.71, 23.229], [0.445, 9.431, 17.639], [7.57, 2.422, 14.637], [10.463, 5.955, 22.862], [2.82, 7.706, 19.501], [2.55, 4.207, 21.759], [5.215, 9.453, 22.856], [6.68, 2.458, 21.471], [1.435, 9.456, 21.475], [6.92, 4.388, 17.866], [9.154, 3.478, 15.132], [6.361, 4.203, 23.288], [10.576, 4.22, 19.44], [9.209, 2.461, 21.277], [5.212, 5.954, 22.864], [2.547, 0.708, 21.757], [3.96, 2.464, 21.278], [1.488, 7.728, 17.835], [7.802, 7.705, 21.758], [4.041, 2.411, 19.21], [1.431, 5.955, 21.468], [8.06, 0.652, 19.601], [8.043, 4.293, 19.634], [10.693, 2.648, 17.497], [9.358, 2.486, 19.156], [9.167, 4.213, 23.234], [3.963, 9.453, 21.272], [1.43, 2.456, 21.467], [2.828, 0.61, 19.579], [8.095, 7.666, 19.648], [1.382, 4.456, 15.86], [2.939, 5.922, 17.507], [1.444, 0.767, 17.697], [10.544, 0.8, 19.231], [10.462, 9.455, 22.864], [4.252, 5.984, 19.102], [1.112, 7.703, 23.284], [1.106, 0.708, 23.286], [5.212, 2.456, 22.863], [5.674, 6.041, 17.661], [1.11, 4.204, 23.285], [2.828, 4.286, 19.619], [3.919, 7.706, 23.227], [4.217, 9.439, 19.14], [10.461, 2.456, 22.861], [9.458, 5.995, 19.209], [1.162, 1.021, 15.816], [6.98, 0.514, 17.689], [6.686, 9.454, 21.465], [9.209, 5.958, 21.276], [2.997, 9.322, 17.448], [6.859, 7.677, 18.023], [0.298, 5.982, 17.592], [4.053, 0.2, 15.232], [2.88, 5.866, 15.361], [4.358, 4.618, 12.467], [10.132, 5.969, 15.533], [0.467, 2.722, 15.378], [0.718, 8.238, 13.845], [1.692, 8.128, 12.082], [7.834, 7.244, 13.965], [6.376, 8.118, 13.631], [5.296, 3.985, 19.023], [4.234, 9.271, 16.144], [8.141, 9.373, 17.681], [6.364, 3.749, 15.99], [7.365, 5.912, 15.001], [10.625, 7.698, 19.397], [5.564, 9.281, 17.324], [9.354, 7.689, 14.752]]}, "run_times": ["melt and quench of 2 cells with the learned potential PET-MAD, 64 runs (164 atoms): 2,057 to 5,938 s each on 4 vCPUs (AMD EPYC, Intel Xeon).", "r²SCAN relaxation, 128 runs (164 atoms): 103 to 852 s each on 16 vCPUs (AMD EPYC, Intel Xeon).", "HSE06 single point, 4 runs (164 atoms): 403 to 654 s each on 16 vCPUs (AMD EPYC)."]}